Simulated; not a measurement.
{"formula": "Sr2RhO4", "space_group": "I4/mmm", "property": "dilute substitutional solute", "of": {"solute": "Cu"}, "method": {"name": "r²SCAN supercell, relaxed in a fixed cell and corrected for its strain", "program": "dft", "known_error": "In pure non-magnetic metals, plain r²SCAN missed 22 measured heats of solution by 0.13 eV on average and up to 0.5, 32 changes of volume by 0.6 Å³ and up to 3.8, with transition metals' the worst, and 18 bindings with a vacancy by 0.07 eV and up to 0.2, and all three heats at saturation were 0.3 to 0.7 eV too high; no compound was checked; no magnet was checked in this functional."}, "notes": ["One atom of Cu took the place of one of Rh or Sr or O in a ferromagnetic supercell of 63 atoms that repeats every 10.4 Å, and the atoms were relaxed in the fixed cell. Each of four unlike sites was calculated.", "An element's sites are numbered in the order in which the structure lists them.", "The remaining notes are on the crystal's structure and ground state.", "A real form can lie above another if it is made at high pressure or temperature. DFT can also misrank two forms, as r²SCAN puts rutile above anatase, and hcp Co above bcc.", "Without a U, r²SCAN can turn an insulating oxide or halide with moments into a metal.", "r²SCAN can give a metal moments that are too large, or that the real one lacks, and can choose the wrong order."], "caution": "The crystal's structure or ground state is in some doubt; see the notes after the results.", "structure": {"cell": {"a": 3.889, "c": 12.643}, "sites": [["Sr", "4e", 0, 0, 0.3545], ["Rh", "2a", 0, 0, 0], ["O", "4c", 0, 0.5, 0], ["O", "4e", 0, 0, 0.162]], "relaxed_in": "r²SCAN", "starting_structure": "a calculated one from the Materials Project"}, "values": {"replaces": "Rh", "heat_of_solution_from_its_element_eV": -0.5, "chemical_potential_of_the_replaced_atom_for_that_heat_from_its_element_eV": -1.28, "heat_of_solution_at_saturation_eV": 0.53, "change_of_volume_Å3_per_solute_atom": -1.5, "solute_moment_μB": 0.7}, "ground_state": {"method": "r²SCAN", "program": "dft", "energy_above_hull_meV_per_atom": 12, "magnetic_order": "ferromagnetic", "kind_of_order_is_decided_in_this_method": false}, "notes_on_the_results": {"notes": ["Its heat of solution on Rh is −0.50 eV, counted from fcc Cu (space group Fm-3m), so dissolving it gives off heat. By these energies the host can't form from its gas at 1000 K and 1 bar, so that is in the growth that needs the least of it, with a chemical potential, counted from the element at 0 K, of −1.28 eV for Rh, in equilibrium with solid Sr₄RhO₆ from the Materials Project and solid Sr₆Rh₅O₁₅ from the Materials Project. The heat would be 1.40 eV on Sr, 4.09 eV on O1 and 4.58 eV on O2. At saturation the heat on Rh is 0.53 eV, with chemical potentials, counted from the elements at 0 K, of −1.02 eV for Cu and −1.28 eV for Rh, in equilibrium with solid Sr₄RhO₆ from the Materials Project, solid Sr₆Rh₅O₁₅ from the Materials Project and solid Sr₄CuRh₂O₉ (structure by analogy). That heat depends on how stable solid Sr₄CuRh₂O₉ really is, for which only a predicted structure was used. The higher the heat at saturation, the less dissolves.", "With the Cu on Rh, relaxing moves the nearest atoms: 6 O by 0.02 Å outwards on average. The Cu stays on the site, and as nearest neighbours has 6 O at 1.98 to 2.04 Å. By the cell's stress and the host's bulk modulus, each atom of Cu would shrink the crystal by 1.5 Å³, or 11% of a mean atom's volume. The Cu has a moment of 0.72 μB, along the host's. It changes the crystal's net moment by +1.53 μB.", "On Sr the Cu would change the volume by −5.5 Å³, ends 0.65 Å off the site, has a moment of 0.51 μB along the host's, and has 3 O at 1.90 to 2.02 Å. On O1 it would change the volume by +15.9 Å³, ends 0.99 Å off the site, has next to no moment, and has 2 O at 1.90 Å and 2 Rh at 2.23 Å.", "With the Cu on O2, a check fails. One Sr lies 6.2 Å away, about as far as the supercell reaches, yet its bond to one O, which is 4.8 Å from the defect, goes from 2.68 to 3.11 Å. So the distortion may be that of the defect and its copies together, and a lone one's may differ. That bears only on a much dearer site's figure.", "No site between the atoms was calculated. Each cell was relaxed again after the Cu had been pushed 0.3 Å off its place, so that no symmetry could hold it. That lowered the cell's energy by 0.55 eV for the lone Cu on Sr, 1.90 eV for the lone Cu on O1 and 0.35 eV for the lone Cu on O2, and the results above are for those forms. A lower form may still have been missed. Zero-point motion and the entropy of vibrations are left out.", "The remaining notes are on the crystal's structure and ground state.", "The crystal lies 12 meV per atom above another structure of this formula, one from the Materials Project in space group I4_1/acd.", "The magnetic order is undecided, since the lowest states are too close to rank with confidence.", "The ground state leaves out spin–orbit coupling, which is strong on Rh, and can change or remove the moments, and with them the order and any gap."]}, "run_times": {"this_property": ["Choice of a supercell: 2 s on 16 vCPUs (AMD EPYC).", "r²SCAN single point, 28 runs (spin-polarised): from 6 s (7 atoms, 1,728 k-points) to 23 min (63 atoms, 192 k-points) on 16 vCPUs, summing to 2.1 h.", "r²SCAN relaxation in a fixed cell, 15 runs (63 atoms, 3×3×3 k-mesh, spin-polarised): from 34 s (5 steps) to 15 min (12 steps) on 16 vCPUs, summing to 49 min.", "Together these used 47 vCPU-hours.", "Its runs, timed or not, include those on the perfect crystal, but not any shared ones behind its elements' energies and its competing phases."]}}